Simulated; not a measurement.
{"formula": "Ta5Ni4P4", "space_group": "I4/m", "property": "Bader charges", "method": {"name": "r²SCAN, with Bader's analysis of the density", "program": "our DFT code", "known_error": "In our tests on over 100 crystals, our DFT code's and VASP's mean charges of an element differed by 0.01 e in the median, and by about 0.3 e at most, in perchlorates, where our DFT code's match a calculation with all the electrons."}, "notes": ["Sites are numbered by element in the order of the structure's list, and are given only where an element's atoms differ by 0.05 e or more.", "A Bader charge is not an oxidation state: in a salt it's usually smaller, and in an alloy it also counts how the atoms share the space.", "Our own script averages the atoms' charges, and gives any maximum of the density on a bond between two like atoms of a non-metal or metalloid to those atoms.", "Electrons between the atoms, as in an electride, count as an atom's unless the density has a maximum there.", "The values leave out spin–orbit coupling."], "structure": {"cell": {"a": 9.891, "c": 3.502}, "sites": [["Ta", "2a", 0, 0, 0], ["Ta", "8h", 0.3052, 0.3685, 0], ["Ni", "8h", 0.1107, 0.5866, 0], ["P", "8h", 0.0549, 0.2596, 0]], "relaxed_in": "r²SCAN", "starting_structure": "a calculated one from the Materials Project"}, "values": {"mean_charges_e": {"Ta": 1.12, "Ni": -0.12, "P": -1.27}, "charges_of_unlike_sites_e": {"Ta1": 0.75, "Ta2": 1.21}, "mean_basin_volumes_Å3": {"Ta": 13.7, "Ni": 10.8, "P": 14.9}}, "ground_state": {"method": "r²SCAN", "program": "our DFT code", "energy_above_hull_meV_per_atom": 0, "magnetic_order": "none"}, "run_times": {"this_property": ["Our DFT code, r²SCAN single point with Bader charges (13 atoms, 648 k-points): 16 s on 16 vCPUs (AMD EPYC)."]}}